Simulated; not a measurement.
{"formula": "Zr6CuO", "space_group": "P-1", "property": "surface energy and work function", "of": {"face": "(0 1 0)", "termination": "half a plane of O, with Zr at 0.76 Å beneath it as cut"}, "method": {"name": "r²SCAN on a slab", "program": "dft", "known_error": "In our r²SCAN tests, work functions were 0.2 eV too low on average and up to 0.7 (37 faces of 16 crystals), and five elements' mean surface energies within 21% of measurement; compounds' are untested."}, "notes": ["The surface stress is rough: in our test on one face of a metal, it went from 0.8 to 1.9 N/m with the mesh and the thickness.", "The cut leaves half of one plane on each side, and a face that ends in a whole plane can have very different values.", "The cut breaks 36.7 Zr–Zr (2.80 to 3.37 Å) and 11.0 Zr–O (2.21 to 2.39 Å) bonds per nm², for the two new faces together.", "The slab is bare and stoichiometric. A learned potential (PET-OMat) chose its cut and starting positions, from which r²SCAN relaxed it, with its middle held. A reconstruction may have been missed, and no other thickness was tried.", "The remaining notes are on the crystal's structure and ground state.", "r²SCAN binds monovalent Cu in oxides too weakly against divalent Cu and the metal, by about 0.1 eV for each Cu atom in our test against measurement. So it makes Cu₂O unstable against CuO and Cu, though the real one is stable."], "values": {"surface_energy_J_per_m2": 1.68, "work_function_eV": 3.36, "tensile_surface_stress_averaged_over_directions_N_per_m": 2.0, "outer_atoms_move_out_from_slab_middle_A": {"O": -0.28}}, "structure": {"cell": {"a": 5.058, "b": 5.721, "c": 5.876, "alpha": 81.24, "beta": 66.45, "gamma": 89.15}, "sites": [["Zr", "2i", 0.0965, 0.6347, 0.7589], ["Zr", "2i", 0.2557, 0.1723, 0.4952], ["Zr", "2i", 0.4287, 0.7174, 0.1498], ["Cu", "1a", 0, 0, 0], ["O", "1h", 0.5, 0.5, 0.5]], "relaxed_in": "r²SCAN", "starting_structure": "a calculated one from the Alexandria database", "slab": {"atoms": 48, "thickness_A": 16.9, "surface_cell": {"a": 5.88, "b": 9.45, "gamma": 101.2}}}, "ground_state": {"method": "r²SCAN", "program": "dft", "energy_above_hull_meV_per_atom": 90, "magnetic_order": "none"}, "notes_on_the_results": {"notes": ["Another cut of this face gives 1.78 J/m², as the mean of its two sides."]}, "run_times": {"this_property": ["The learned potential PET-OMat, first guess at the structure, which DFT may not use (8 atoms): 9 s on 4 vCPUs (Intel Xeon).", "The learned potential PET-OMat, screening and relaxations of candidate slabs, 3 runs (at most 112 atoms): from 37 s (1 face) to 3.6 min (19 faces) on 16 vCPUs, summing to 5.0 min.", "r²SCAN relaxation in a fixed cell (40 atoms, 25 k-points, cell with vacuum, 6 steps): 6 s on one H100 GPU.", "r²SCAN relaxation in a fixed cell, 3 runs (cell with vacuum): from 61 s (40 atoms, 24 k-points, 7 steps) to 76 s (48 atoms, 28 k-points, 7 steps) on 16 vCPUs (AMD EPYC), summing to 3.4 min.", "r²SCAN single point, 8 runs: from 27 s (8 atoms, 1,320 k-points) to 65 s (48 atoms, 60 k-points, cell with vacuum) on 16 vCPUs, summing to 6.3 min.", "Together these used 3.9 vCPU-hours and 6 s of an H100.", "These runs were for 4 cuts of its faces together."]}}